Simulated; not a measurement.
{"step": "AlH3(N(CH3)3)* → AlH2(N(CH3)3)* + H*", "covered_by": "F*, 12 in the cell, or 11.6 a nm²", "face": "Ir(111)", "about": "Part of a network of reactions for the thermal atomic layer deposition of Ir on itself. The slab was cut from the crystal at rev-vdW-DF2's lattice (a = 3.859 Å), and is 11.1 Å thick, with its lowest 67% of atoms held. In rev-vdW-DF2's tests of this slab with Cl, CO and an adatom, a finer k-mesh than the energies' moved an energy of adsorption by up to 0.02 eV (1.0%), a wider cell (where the site was the same) by 0.05 eV (2.3%), and more held layers by 0.06 eV (2.9%), where the percentages are of those energies' mean size.", "method": "Plane-wave PAW DFT in our DFT code. rev-vdW-DF2 made the structures and vibrations, from starts that learned potentials proposed, and r²SCAN+rVV10, optB88-vdW and RPBE are single points on those structures. optB88-vdW is close kin to rev-vdW-DF2, so their agreement shows little. RPBE has no dispersion, so it binds large fragments too weakly, to the slab and to each other. A star marks what is adsorbed. Energies are electronic, with no zero-point energy unless they say so. PET-MAD ran with D3 dispersion. The slab is Ir96, with its lowest 64 atoms held, in a cell of 1.03 nm² by 30 Å, with a dipole correction. Its k-mesh is 2×2 shifted for structures and 3×3 shifted for energies, which are extrapolated from a Gaussian smearing of 0.2 eV. Each energy had a search for lower electronic states. rev-vdW-DF2's also tested for a magnet, and the other methods have spin only where it found one. In a bond or a structure the slab's atoms are marked (s) and the layer's (l), and z is from the slab's highest atom under the layer alone. Atoms count as bonded within 1.22 times the sum of their covalent radii plus 0.1 Å, and hollows of different stacking aren't told apart. Wavenumbers are with the slab held still, so by the reduced mass the stretch of a bond to one of its atoms is too low, by up to about half where that atom is much the lighter. The layer is held still too, so the stretch of a heavy atom's bond to one of its light atoms can be several times too low. The layer's copies are spectators, and whatever the equation names is added to them. Every structure has that same count, which stay whole on the slab but are arranged anew, and its energy is taken against the layer alone, as its own search arranged it, which needn't be the lowest way. What is added can squeeze the spectators into the rest of a small cell, which can cost more than on a wide face at this coverage. Only a metal atom that is added, bare or in a complex, may bond to spectators, and not if one of its ligands is their like. Any other bond to one counts as another species, and so as another step. Whether such a layer would form, or last at a process's temperature, isn't tested here. Each reactant and product is at its lowest found, in a cell of its own with the whole layer. But AlH3(N(CH3)3)* was sought by landing the free molecule, so a lower form may lie behind a barrier. A path may pass through such a form, and the values still count from the given one.", "the_layer_alone_in_rev-vdW-DF2": {"copies_by_their_bonds": {"F to 1 Ir": 12}}, "search": "The learned potential PET-MAD began 18 scans and 40 guesses with the bonds half made, tried tops in 64 further arrangements of the spectators, and refined the lowest. DFT tried 3 of its lowest paths, and a lower one may exist. Moves between sites, of the spectators too, are taken to be faster than the step.", "known_errors": ["Against 15 barriers of small molecules on Ru, Rh, Ir and NiAl, derived from measurements (three are those of functionals that match molecular beams, one of them RPBE), the mean absolute error was 0.41 eV (46% of the mean size) in rev-vdW-DF2, 0.50 (55%) in r²SCAN+rVV10, 0.35 (39%) in optB88-vdW and 0.16 (18%) in RPBE. On average rev-vdW-DF2 put the 7 from the gas 0.56 eV (77%) too low, the 5 splittings on the surface 0.29 eV (31%) too low and the 3 recombinations 0.28 eV (22%) too high. In rev-vdW-DF2, 29 differences between them of over 0.2 eV (0.87 on average) were 58% off, and 86% had the right sign. So rev-vdW-DF2 missed our pass mark (0.2 eV and 25%, with differences under 50% off and 85% right in sign). RPBE met it. Trends between faces are barely tested. No measured case had a halogen, a precursor or a large ligand, or was on Mo or a silicide.", "In all 26 whole reactions that were checked against tabulated enthalpies (of metal halides, carbonyls and RuO₄), all four methods put the way from the gaseous precursor to the film too far uphill, by a mean 1.6 to 1.9 eV a molecule (47% to 57% of the mean size). Their spread doesn't show this error, and how it's shared among the steps is unknown.", "That check is of clean faces. Among spectators only two values were checked, water's binding among O on Ru and CO's barrier to burning among O on Rh (with 0.44 of a layer, against the measured 0.5), and the mean absolute error was 0.18 eV (20% of the mean size) in rev-vdW-DF2, 0.33 (37%) in r²SCAN+rVV10, 0.18 (21%) in optB88-vdW and 0.27 (30%) in RPBE. These are too few for a pass.", "A lower arrangement may exist. A fragment that is no step's reactant has seldom had such a start.", "Of 161 random states and tops on covered faces, a search twice as long from another seed found one lower by over 0.1 eV for 29 (18%), by 1.12 eV at most, and only a higher one for 25. It found one for 1 of the 2 that had none.", "In 14 random cases with no spin in the narrower cells, VASP's r²SCAN+rVV10 gave the saddles' heights over their two ends within 0.008 eV of this program's on average (1.0% of their mean size), and 0.04 eV at worst."], "outcome": "The top is a saddle that was converged on DFT's forces, with a negative curvature along its mode. DFT relaxations from its two sides gave the structures before and after it. Those could stop at 0.05 eV/Å, so either may be a shelf and no true minimum.", "top_above_the_reactants_eV": {"covered": {"rev-vdW-DF2": 0.15, "r²SCAN+rVV10": 0.15, "optB88-vdW": 0.15, "RPBE": 0.14, "range": "0.01 eV, 7% of their mean size (0.00 eV without RPBE)"}}, "top_above_the_free_molecule_eV": {"covered": {"rev-vdW-DF2": -6.51, "r²SCAN+rVV10": -7.42, "optB88-vdW": -6.47, "RPBE": -5.02, "range": "2.40 eV, 38% of their mean size (0.95 eV without RPBE)", "signs": "agree"}, "clean": {"rev-vdW-DF2": -4.38, "r²SCAN+rVV10": -5.14, "optB88-vdW": -4.14, "RPBE": -3.21}}, "rise_of_the_top_from_the_clean_face_eV": {"rev-vdW-DF2": -2.13, "r²SCAN+rVV10": -2.28, "optB88-vdW": -2.32, "RPBE": -1.81, "range": "0.51 eV, 24% of their mean size (0.19 eV without RPBE)", "signs": "agree"}, "rates": {"about": "By transition-state theory, at kT/h over the highest in free energy of the top and the two sides, with no tunnelling, diffusion or count of equivalent paths. Where two fragments meet, a constant is per site, and is to be multiplied by both coverages. The adsorbate's atoms vibrate harmonically on a rigid slab, with imaginary modes and those under 50 cm⁻¹ raised to that, which understates the entropy of what is loosely bound. They leave out the layer's own vibrations and the entropy of its arrangements. The products apart have no energy here, so no rise to them is counted.", "°C": [200, 300, 400], "forward": {"rev-vdW-DF2_zero_point_change_to_the_top_eV": -0.01, "rev-vdW-DF2_prefactor_over_the_top_at_300_°C_per_s": "1.5e+12", "log10_rate_constant_per_s": {"rev-vdW-DF2": [10.6, 10.9, 11.1], "r²SCAN+rVV10": [10.6, 10.9, 11.1], "optB88-vdW": [10.6, 10.9, 11.1], "RPBE": [10.7, 10.9, 11.1], "range": [0.1, 0.0, 0.0], "range_without_RPBE": [0.0, 0.0, 0.0]}}, "from_the_gas": {"about": "Of an ideal gas that is trapped at every collision, and then either leaves or takes this step, on 15 sites a nm². It assumes a free way to where the path begins, which may be a ready hole in the layer, so the real chance may be orders of magnitude lower.", "collisions_per_site_and_s_at_10_Pa": [8600.0, 7800.0, 7200.0], "log10_chance_per_collision_if_the_way_in_is_free": {"rev-vdW-DF2": [0.0, 0.0, 0.0], "r²SCAN+rVV10": [0.0, 0.0, 0.0], "optB88-vdW": [0.0, 0.0, 0.0], "RPBE": [0.0, 0.0, 0.0], "range": [0.0, 0.0, 0.0], "range_without_RPBE": [0.0, 0.0, 0.0]}}}, "in_rev-vdW-DF2": {"apart": {"AlH3(N(CH3)3)*": "Al to 3 Ir; H to 1 Ir (×3)", "H*": "H to 1 Ir"}, "along_the_path": {"before": {"eV_against_the_top_on_the_structures_mesh": -0.01, "parting_Al1–H16_Å": 1.92, "bonded": "Al to 3 Ir; H to 1 Ir (×3)"}, "top": {"eV_against_the_top_on_the_structures_mesh": 0.0, "parting_Al1–H16_Å": 1.94, "bonded": "Al to 3 Ir; H to 1 Ir (×3)"}, "after": {"eV_against_the_top_on_the_structures_mesh": -0.82, "parting_Al1–H16_Å": 2.96, "bonded": "Al to 3 Ir; H to 1 Ir (×3); Al to a spectator's F"}}, "at_the_top": {"bonds_to_the_slab_Å": {"Al1–Ir(s)": [2.46, 2.46, 2.58], "H15–Ir(s)": [1.65], "H16–Ir(s)": [1.65], "H17–Ir(s)": [1.65]}, "own_bonds_Å": {"Al1–N6": 1.94, "C2–N6": 1.5, "N6–C7": 1.5, "N6–C11": 1.5, "Al1–H15": 1.89, "Al1–H16": 1.94, "Al1–H17": 1.89}, "bader_charge_e": 1.75, "bader_charges_e": {"Al1": 2.3, "C2": 0.25, "N6": -1.2, "C7": 0.25, "C11": 0.26}, "work_function_eV": {"the_layer_alone": 8.29, "with_it": 5.45}, "wavenumbers_cm-1": "33 66 75 122 174 183 241 266 275 314 326 407 407 417 507 511 519 596 789 806 898 906 948 948 1037 1093 1095 1208 1211 1242 1407 1409 1425 1427 1429 1446 1460 1461 1462 1917 1919 1930 2948 2952 2956 3034 3035 3039 3052 3054 3061", "to_the_nearest_spectators_Å": ["H17–F(l) 2.41", "H15–F(l) 2.41", "H15–F(l) 2.47"], "structure_Å": "Al1 0.00 0.00 1.90; C2 -1.29 0.70 4.30; H3 -2.19 0.23 3.89; H4 -1.32 0.67 5.40; H5 -1.24 1.74 3.95; N6 -0.07 -0.04 3.84; C7 -0.15 -1.47 4.29; H8 0.73 -2.02 3.95; H9 -0.20 -1.48 5.39; H10 -1.05 -1.94 3.88; C11 1.16 0.60 4.43; H12 1.22 1.64 4.10; H13 1.07 0.54 5.52; H14 2.05 0.06 4.09; H15 -0.22 1.85 1.60; H16 -1.67 -0.97 1.65; H17 1.50 -1.12 1.60; Ir(s) -1.53 -0.87 0.02; Ir(s) 1.25 -0.91 -0.02; Ir(s) -0.17 1.54 -0.02; F(l) 2.61 -3.23 1.91; F(l) -1.49 3.87 1.92; F(l) 1.18 3.87 1.92"}}, "doubts": ["The barrier to getting through the layer from the gas has no estimate here, and may be what limits this step.", "Some of these results are doubtful; see the notes after them."], "notes_on_the_results": {"doubts": ["On PET-MAD 16 of 56 starts of AlH3(N(CH3)3)* broke up, so it may split where it reaches the slab, as most of those starts put it in a ready hole in the layer. Its state is only the lowest that stayed whole.", "On a rigid slab the saddle has no imaginary mode, so its lowest one is left out of the rates."]}, "run_times": ["a search for a fragment's layers with the learned potential PET-MAD (118 atoms): 2,085 s on 16 vCPUs (AMD EPYC).", "anneals by molecular dynamics, and relaxations with a learned potential, and not DFT (108 atoms): 127 s on one shared H100.", "relaxations with a learned potential, and not DFT (108 atoms): 1 s on one shared H100.", "rev-vdW-DF2 relaxation of a slab in our DFT code, 4 runs (108 atoms): 71 to 156 s each on 16 vCPUs (AMD EPYC).", "rev-vdW-DF2 single point on a slab in our DFT code, with a search for lower electronic states, 4 runs (108 to 125 atoms): 86 to 1,177 s each on 16 vCPUs (AMD EPYC, Intel Xeon).", "a search for a fragment's poses with the learned potential PET-MAD (113 atoms): 2,632 s on 16 vCPUs (Intel Xeon).", "a search for a step's saddles with the learned potential PET-MAD, 2 runs (113 to 125 atoms): 919 to 1,645 s each on 16 vCPUs (AMD EPYC, Intel Xeon).", "a search for a fragment's poses among spectators with the learned potential PET-MAD (125 atoms): 2,131 s on 16 vCPUs (Intel Xeon).", "rev-vdW-DF2 search for a saddle and its ends in our DFT code, with the learned potential PET-MAD choosing the steps (125 atoms): 2,226 s on 16 vCPUs (Intel Xeon).", "r²SCAN+rVV10 single point on a slab in our DFT code, with a search for lower electronic states, 2 runs (108 to 125 atoms): 534 to 788 s each on 16 vCPUs (Intel Xeon).", "optB88-vdW single point on a slab in our DFT code, with a search for lower electronic states, 2 runs (108 to 125 atoms): 103 to 254 s each on 16 vCPUs (AMD EPYC, Intel Xeon).", "RPBE single point on a slab in our DFT code, with a search for lower electronic states, 2 runs (108 to 125 atoms): 83 to 144 s each on 16 vCPUs (AMD EPYC, Intel Xeon).", "rev-vdW-DF2 force constants of an adsorbate by finite differences in our DFT code, 3 runs (125 atoms): 1,127 to 1,845 s each on 16 vCPUs (AMD EPYC, Intel Xeon)."]}